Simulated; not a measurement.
{"formula": "Nb2Ir2GaBi", "space_group": "I-42d", "property": "refractive index and optical absorption", "method": {"name": "r²SCAN by independent particles, moved to HSE06's gap, without excitons, local fields, phonons or spin–orbit coupling", "program": "dft", "known_error": "In our tests on 54 crystals with direct gaps over 1.2 eV, it missed the refractive index measured below the gap by 3% on average, while Abbe numbers were about a quarter too high, and absorption near the edge was often only half the measured."}, "notes": ["If p, d or f levels of Ir and Bi form a band edge, spin–orbit coupling mixes them, which can brighten a weak or forbidden transition, though not one that parity forbids, and can shrink the spread between polarisations.", "The onsets share the error of HSE06's gap. In our tests on nine compounds of Pd, Pt or Ir without moments, none an oxide, fluoride or chloride, HSE06 missed the measured gap by 0.3 eV on average, either way.", "The remaining notes are on the crystal's structure and ground state.", "In an intermetallic compound, boride, carbide or silicide of a transition metal, the gap in r²SCAN can be too wide as well as too narrow."], "caution": "Some of these results are doubtful; see the notes after them.", "values": {"refractive_index_at_long_wavelengths": 4.35, "electronic_permittivity": 18.9, "refractive_index_at_589_nm": 6.19, "refractive_index_at_589_nm_by_polarisation": {"across c": 6.24, "along c": 6.09}, "birefringence_at_long_wavelengths": 0.02, "birefringence_at_589_nm": 0.149, "abbe_number": null, "onset_of_direct_absorption_at_1_per_μm_eV": 1.52, "onset_above_band_gap_eV": 0.43, "onset_of_direct_absorption_at_10_per_μm_eV": 1.99, "direct_absorption_at_589_nm_per_μm": 24, "efficiency_of_an_ideal_solar_cell_0.5_μm_thick_by_direct_absorption_percent": 20.8}, "structure": {"cell": {"a": 6.174, "c": 12.308}, "sites": [["Nb", "8c", 0, 0, 0.2432], ["Ir", "8d", 0.2352, 0.25, 0.125], ["Ga", "4a", 0, 0, 0], ["Bi", "4b", 0, 0, 0.5]], "relaxed_in": "r²SCAN", "starting_structure": "a calculated one from the Open Quantum Materials Database"}, "ground_state": {"method": "r²SCAN", "program": "dft", "energy_above_hull_meV_per_atom": 30, "magnetic_order": "none"}, "notes_on_the_results": {"notes": ["Every transition is moved up by 0.42 eV, which makes the least direct gap 1.10 eV, as in HSE06. That is also its band gap.", "The transition across r²SCAN's least direct gap, at Γ, is weak: its Kane energy 2|p|²/m is 0.09 eV, as a mean over polarisations (0.13 across c and 0.00 along c). That is summed over the 2 transitions within about 0.03 eV of the lowest. The first transition at that point whose mean Kane energy is 1 eV or more lies 0.81 eV higher.", "Direct absorption that is under 1 per μm, but can still matter in a thick piece, begins at the least direct gap of 1.10 eV.", "Some polarisation reaches 1 per μm at 1.51 eV, and at 1.73 eV all of them do, a spread of 0.22 eV. By axis, it is first reached at 1.51 eV across c and 1.73 eV along c.", "Up to 8 eV, the mean ε₂, smoothed by 0.1 eV, has peaks of 32 at 2.9 eV and 18 at 5.1 eV.", "Light of 589 nm lies above the direct gap, so the index there is the real part of a complex one, which we haven't tested and which can change fast with the wavelength. The mean index rises by 0.0467 from 656 to 486 nm, for an Abbe number of 110.9, which doesn't count, since the crystal absorbs at or near those wavelengths.", "Sunlight (AM1.5G) offers 44.3 mA/cm² above the band gap of 1.10 eV, of which a film 500 nm thick on a mirror, with no reflection at its front, absorbs 28.5. With only the radiative loss of a perfect absorber with that gap, a film's efficiency would be 20.8%."]}, "run_times": {"this_property": ["HSE06 single point with band energies (12 atoms, 75 k-points, bands at 4 k-points): 58 s on 16 vCPUs (Intel Xeon).", "r²SCAN single point with independent-particle optics (12 atoms, 147 k-points, 174 bands, k·p interpolation between the k-points): 4.2 min on 4 vCPUs (Intel Xeon).", "r²SCAN single point with independent-particle optics (12 atoms, 147 k-points, 1 k-point for the optics, 58 empty bands): 82 s on 4 vCPUs (Intel Xeon).", "Together these used 38 vCPU-minutes."]}}